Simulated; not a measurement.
{"formula": "Te", "space_group": "Pm-3m", "property": "orbital make-up of the electronic states", "method": {"name": "r²SCAN+rVV10, with Löwdin's projections of the states", "program": "our DFT code", "known_error": "In our tests on 61 crystals, our DFT code and VASP agreed within 0.05 eV on a centre and 1 point on a share nine times in ten, but another choice of orbitals often changes a share by 10 to 60% of itself, and typically moves a centre by 0.1 eV, or by 0.3 for an early metal's d and 0.7 for a metal's p."}, "notes": ["Our DFT code projects the states on free atoms' orbitals, made orthogonal by Löwdin's method, and our own script averages over energy, so counts and shares are approximate.", "A shell's centre is the mean energy of the middle 80% of its filled states, over all its element's atoms, and its marks are the means around their 10% and 90% points. Its count includes its share of the bonds, so a formally empty shell has one too.", "Energies are from the Fermi level, and states are counted down to −17 eV. A shell may have gaps between its marks, so its centre is a mean and needn't be a level. Weight in a distant band can pull a mark far out, and the centre too.", "Densities of states are of both spins, and are converged to about 5%, except beside narrow peaks and in dips. Those at the Fermi level are averaged over about 0.1 eV, so beside a steep edge they take in its tail.", "The rest of the states lies in shells that aren't named, such as most elements' outer s, or in no orbital, as between the atoms.", "These states are calculated without spin–orbit coupling, which would split Te 5p."], "values": {"filled_shells": {"Te 5s": {"electrons_per_atom": 1.9, "centre_eV": -11.63, "lower_mark_eV": -13.4, "upper_mark_eV": -6.8}, "Te 5p": {"electrons_per_atom": 4.0, "centre_eV": -3.41, "lower_mark_eV": -6.8, "upper_mark_eV": -0.8}}, "states_at_the_fermi_level_per_eV_per_atom": 0.54, "mean_states_per_eV_per_atom_in_ranges_from_the_fermi_level": {"−1.5 to 0 eV": 0.55, "−0.3 to 0 eV": 0.54, "0 to 0.3 eV": 0.56, "0 to 1.5 eV": 0.6}, "shares_at_the_fermi_level_percent": {"Te 5p": 92, "Te 5s": 5, "the rest": 3}, "states_at_the_fermi_level_per_eV_per_atom_of_its_element": {"Te 5s": 0.029, "Te 5p": 0.5}}, "structure": {"cell": {"a": 3.172}, "sites": [["Te", "1a", 0, 0, 0]], "relaxed_in": "r²SCAN+rVV10", "starting_structure": "a calculated one from the Alexandria database"}, "ground_state": {"method": "r²SCAN+rVV10", "program": "our DFT code", "energy_above_hull_meV_per_atom": 67, "magnetic_order": "none"}, "notes_on_the_results": {"notes": ["Within 1.5 eV of the Fermi level the density of states, per eV and atom and averaged over about 0.1 eV, is highest (0.69) at +1.35 eV. Within 1.5 eV of the Fermi level it is lowest (0.54) at −0.10 eV.", "The remaining notes are on the crystal's structure and ground state.", "The crystal lies 67 meV per atom above another structure of this formula, a measured one (COD 9008580) in space group P3_221, whose strongest bonds, judged by their lengths, form chains."]}, "run_times": {"this_property": ["Our DFT code, r²SCAN+rVV10 single point with density of states (1 atom, 11×11×11 k-mesh, 21×21×21 k-mesh for the density of states): 3 s on 4 vCPUs (AMD EPYC)."]}}